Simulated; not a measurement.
{"material": "amorphous Hf₀.₆Mg₀.₄O₁.₆ on Si", "family": "amorphous insulators on silicon, germanium and other cubic channels", "design": {"channel": "Si", "host": "Hf", "guest": "Mg", "share": 0.4, "nitrogen": 0}, "what": "one periodic stack of partly crystallised Hf₀.₆Mg₀.₄O₁.₆ and Si(001), with two interfaces", "formula": "Hf27Mg18O88Si88", "method": "A stack is periodic, with two abrupt interfaces on Si(001), and has no native oxide, interlayer, hydrogen or fixed charge. The insulator has just enough extra anions to take the electrons of the faces' cut bonds. The insulator was melted and quenched between the faces by the learned potential PET-MAD, with every mass set to 25 u, under restraints that keep the channel whole, its back bonds free of anions, the anions apart and the film unpolarised. Then r²SCAN relaxed it for up to about eight steps at one k-point, with the channel's inner planes held, and lined up the two sides by the potentials at their atoms. The insulator's edges are medians over 6 cells of the glass alone, which PET-MAD quenched and r²SCAN relaxed. They are from PBE0 with 1/ε∞ of exact exchange, in one snapshot of PET-MAD's zero-point and 300 K vibrations. The channel's edges are HSE06's at r²SCAN's lattice, with the valence edge raised as spin–orbit coupling raises r²SCAN's. The code is our DFT code, but for the channel's lattice and spin–orbit shift and the glass's ε∞, which are VASP's.", "check_against_measurements": {"summary": "This method failed its check, against internal photoemission from one group on 12 channels and photoemission from seven groups on silicon. Between channels, a change in the insulator's conduction edge over the channel's valence edge was 0.68 eV off (root mean square), where 0.5 was allowed and predicting no change gives 0.70. A change of insulator was 0.69 eV off for electrons, against 0.64, and 0.87 for holes, against 0.92. Without silica, both were about twice as far off as predicting no change. Against internal photoemission, the conduction edges of insulators other than silica lay 0.5 eV too low on silicon, on average, and 0.5 eV too high on germanium. Barriers for holes were 0.7 eV too high on average, and Al₂O₃'s and HfO₂'s on silicon 0.9 to 2.3 eV too high. Nine of the alloy channels weren't compared, SiGe among them. The channel's gap, which the barrier for electrons subtracts, is unchecked, as are the density, the permittivity and the bonds.", "properties": {}}, "caveats": ["The potential feels no long-range field, and it sets where the ions near the interface end up, and so the interface's dipole. Melting eight pairs again in r²SCAN moved their mean barriers by up to 0.7 eV, and the standard errors leave that out.", "A stack has a gap if r²SCAN gives it over 0.3 eV at its one k-point. The others are averaged in, and the mean is unsound if they are the majority.", "By our own rule, a cell is partly crystallised if its cations' strongest Bragg peak is over half a perfect crystal's. Glassy ones have 0.15 to 0.4 of it, and some lie between.", "The hybrid's gaps of these glasses can miss those of real films by about 2 eV either way. Silica's is 9.9 eV against a measured 8.9 (Afanas'ev and Stesmans, 2000)."], "against_photoemission": "This very pair wasn't compared. In the check's HfO₂ on Si, the insulator's conduction edge over the channel's valence edge is 0.65 eV below the median of 3 series of measurements (whose values span 0.1 eV), and the barrier for holes is 1.12 eV above the median of 6 series of measurements (whose values span 0.6 eV). In the check's Hf₀.₇Si₀.₃O₂ on Si, the insulator's conduction edge over the channel's valence edge is 0.37 eV below the median of 2 series of measurements (whose values span 0.5 eV), and the barrier for holes is 1.20 eV above the median of 2 series of measurements (whose values span 0.6 eV). In the check's Hf₀.₉Si₀.₁O₂ on Si, the insulator's conduction edge over the channel's valence edge is 0.25 eV below one group's measured value, and the barrier for holes is 0.63 eV above one group's measured value. This design may miss by another amount.", "this_stack": {"electron_barrier_ev": 1.662, "hole_barrier_ev": 3.463, "r2scan_gap_at_one_k_point_ev": 1.235}, "mean_of_all_stacks": {"electron_barrier_ev": 1.627, "hole_barrier_ev": 3.495, "percent_with_a_gap": 100.0}, "partly_crystallised": true, "strongest_bragg_peak_of_the_cations": 0.534, "mean_atom_of_the_channel_faces": {"bonds_to_insulator_anions": 2.0, "bonds_to_insulator_cations": 0.062, "bonds_along_the_face": 0.0, "share_with_under_four_bonds": 0.0}, "largest_force_left_ev_angstrom": 0.091, "quench_ps": 14.1, "structure_from_learned_potential": {"lattice_angstrom": [[10.88, 0.0, 0.0], [0.0, 10.88, 0.0], [0.0, 0.0, 30.121]], "sites_fractional": [["Si", 0.0149, 0.0239, 0.4525], ["Si", 0.225, 0.2299, 0.4544], ["Si", 0.9829, 0.4822, 0.4502], ["Si", 0.2782, 0.768, 0.4587], ["Si", 0.4884, 0.9759, 0.4555], ["Si", 0.7829, 0.2664, 0.4494], ["Si", 0.5286, 0.5123, 0.4579], ["Si", 0.7207, 0.7393, 0.4547], ["Si", 0.1255, 0.3732, 0.4058], ["Si", 0.3751, 0.1222, 0.4122], ["Si", 0.1338, 0.8774, 0.4118], ["Si", 0.3765, 0.6186, 0.4122], ["Si", 0.6328, 0.3771, 0.4088], ["Si", 0.8812, 0.1247, 0.4027], ["Si", 0.6226, 0.8751, 0.4048], ["Si", 0.8722, 0.6318, 0.4109], ["Si", 0.0031, 0.2518, 0.3592], ["Si", 0.2516, 0.0014, 0.363], ["Si", 0.0032, 0.7539, 0.3649], ["Si", 0.2525, 0.5012, 0.363], ["Si", 0.501, 0.2502, 0.3649], ["Si", 0.75, 1.0, 0.3607], ["Si", 0.4958, 0.7449, 0.3623], ["Si", 0.7521, 0.5041, 0.3623], ["Si", 0.125, 0.125, 0.316], ["Si", 0.375, 0.375, 0.316], ["Si", 0.125, 0.625, 0.316], ["Si", 0.375, 0.875, 0.316], ["Si", 0.625, 0.125, 0.316], ["Si", 0.875, 0.375, 0.316], ["Si", 0.625, 0.625, 0.316], ["Si", 0.875, 0.875, 0.316], ["Si", 0.0, 0.0, 0.2709], ["Si", 0.25, 0.25, 0.2709], ["Si", 0.0, 0.5, 0.2709], ["Si", 0.25, 0.75, 0.2709], ["Si", 0.5, 0.0, 0.2709], ["Si", 0.75, 0.25, 0.2709], ["Si", 0.5, 0.5, 0.2709], ["Si", 0.75, 0.75, 0.2709], ["Si", 0.125, 0.375, 0.2257], ["Si", 0.375, 0.125, 0.2257], ["Si", 0.125, 0.875, 0.2257], ["Si", 0.375, 0.625, 0.2257], ["Si", 0.625, 0.375, 0.2257], ["Si", 0.875, 0.125, 0.2257], ["Si", 0.625, 0.875, 0.2257], ["Si", 0.875, 0.625, 0.2257], ["Si", 0.0, 0.25, 0.1806], ["Si", 0.25, 0.0, 0.1806], ["Si", 0.0, 0.75, 0.1806], ["Si", 0.25, 0.5, 0.1806], ["Si", 0.5, 0.25, 0.1806], ["Si", 0.75, 0.0, 0.1806], ["Si", 0.5, 0.75, 0.1806], ["Si", 0.75, 0.5, 0.1806], ["Si", 0.125, 0.125, 0.1354], ["Si", 0.375, 0.375, 0.1354], ["Si", 0.125, 0.625, 0.1354], ["Si", 0.375, 0.875, 0.1354], ["Si", 0.625, 0.125, 0.1354], ["Si", 0.875, 0.375, 0.1354], ["Si", 0.625, 0.625, 0.1354], ["Si", 0.875, 0.875, 0.1354], ["Si", 0.9989, 0.0033, 0.0903], ["Si", 0.2481, 0.2539, 0.0903], ["Si", 0.0025, 0.4984, 0.0884], ["Si", 0.2521, 0.7465, 0.0882], ["Si", 0.4994, 0.0013, 0.0909], ["Si", 0.7488, 0.2511, 0.0883], ["Si", 0.4986, 0.4994, 0.0885], ["Si", 0.7504, 0.7478, 0.0935], ["Si", 0.1274, 0.3745, 0.0411], ["Si", 0.381, 0.1341, 0.0467], ["Si", 0.1283, 0.88, 0.046], ["Si", 0.3731, 0.6191, 0.0402], ["Si", 0.6226, 0.3735, 0.0419], ["Si", 0.8751, 0.1272, 0.0429], ["Si", 0.6236, 0.8673, 0.0496], ["Si", 0.8709, 0.6272, 0.0472], ["Si", 0.024, 0.2262, 0.9963], ["Si", 0.2404, 0.0265, 0.0038], ["Si", 0.9745, 0.7774, 0.0064], ["Si", 0.2719, 0.4717, 0.9921], ["Si", 0.4852, 0.2632, 0.9939], ["Si", 0.7606, 0.9752, 0.0054], ["Si", 0.5242, 0.7298, 0.0004], ["Si", 0.7305, 0.5224, 0.0008], ["O", 0.1267, 0.3288, 0.86], ["O", 0.7367, 0.4399, 0.5815], ["O", 0.7855, 0.7391, 0.63], ["O", 0.611, 0.6397, 0.4703], ["Hf", 0.2412, 0.4737, 0.6205], ["O", 0.5731, 0.0847, 0.6419], ["Hf", 0.5618, 0.6701, 0.7891], ["O", 0.5987, 0.6387, 0.7268], ["O", 0.6187, 0.5649, 0.8805], ["O", 0.4914, 0.8005, 0.9543], ["Hf", 0.0426, 0.4621, 0.8163], ["O", 0.9604, 0.3675, 0.7654], ["Mg", 0.078, 0.348, 0.5225], ["O", 0.5077, 0.4456, 0.5054], ["O", 0.3806, 0.5616, 0.8637], ["O", 0.8169, 0.1119, 0.8941], ["O", 0.8464, 0.8439, 0.7264], ["O", 0.2031, 0.4253, 0.7867], ["Mg", 0.5498, 0.7285, 0.898], ["Hf", 0.5018, 0.7311, 0.6243], ["O", 0.2267, 0.8085, 0.8898], ["O", 0.5878, 0.8209, 0.6756], ["O", 0.1147, 0.1308, 0.4678], ["O", 0.2539, 0.2891, 0.5029], ["O", 0.13, 0.1199, 0.9902], ["Mg", 0.2455, 0.9943, 0.7505], ["O", 0.3175, 0.995, 0.9581], ["O", 0.7896, 0.4677, 0.9552], ["Hf", 0.2755, 0.9862, 0.8905], ["O", 0.143, 0.5871, 0.8571], ["Hf", 0.2495, 0.0551, 0.6188], ["O", 0.208, 0.1821, 0.7592], ["Hf", 0.4875, 0.9783, 0.689], ["O", 0.4585, 0.7852, 0.8409], ["O", 0.6497, 0.3263, 0.876], ["Hf", 0.5056, 0.4317, 0.8481], ["O", 0.3885, 0.4118, 0.589], ["O", 0.5253, 0.6454, 0.5643], ["O", 0.9483, 0.2514, 0.5532], ["O", 0.4227, 0.9621, 0.753], ["O", 0.6419, 0.0766, 0.8222], ["Hf", 0.2476, 0.2706, 0.7006], ["O", 0.8733, 0.8804, 0.9846], ["O", 0.1346, 0.8012, 0.8051], ["O", 0.6317, 0.8494, 0.7867], ["O", 0.5758, 0.2486, 0.5635], ["O", 0.5758, 0.5436, 0.6453], ["Mg", 0.5393, 0.7839, 0.5216], ["O", 0.3445, 0.6378, 0.6418], ["Hf", 0.5717, 0.0619, 0.5768], ["Hf", 0.2078, 0.7664, 0.651], ["Hf", 0.2822, 0.7016, 0.8303], ["O", 0.4047, 0.8539, 0.4744], ["O", 0.6697, 0.3336, 0.6933], ["Hf", 0.0645, 0.7078, 0.9022], ["O", 0.134, 0.6339, 0.6042], ["O", 0.1157, 0.0656, 0.8861], ["Mg", 0.2838, 0.5247, 0.742], ["O", 0.1623, 0.8957, 0.6111], ["Hf", 0.9939, 0.4769, 0.7114], ["O", 0.2185, 0.7265, 0.504], ["O", 0.7032, 0.826, 0.8872], ["Hf", 0.9458, 0.6392, 0.6215], ["O", 0.9615, 0.8491, 0.886], ["Hf", 0.9862, 0.2129, 0.8812], ["Hf", 0.4919, 0.9609, 0.8154], ["Mg", 0.8238, 0.936, 0.9186], ["O", 0.7353, 0.6326, 0.8073], ["O", 0.8373, 0.2372, 0.6337], ["Hf", 0.8147, 0.7585, 0.8437], ["O", 0.3118, 0.0907, 0.684], ["Mg", 0.7229, 0.1623, 0.6799], ["O", 0.0601, 0.9887, 0.7547], ["Hf", 0.6396, 0.1455, 0.8873], ["Mg", 0.7662, 0.2713, 0.5559], ["Mg", 0.7771, 0.8251, 0.5693], ["Mg", 0.3893, 0.2669, 0.5468], ["Hf", 0.0393, 0.7992, 0.7444], ["O", 0.561, 0.011, 0.5012], ["O", 0.3655, 0.6564, 0.7739], ["O", 0.3772, 0.8772, 0.6436], ["O", 0.9789, 0.1405, 0.8186], ["Mg", 0.2513, 0.2637, 0.8158], ["O", 0.3075, 0.0118, 0.8258], ["O", 0.3793, 0.308, 0.858], ["O", 0.0467, 0.5152, 0.4972], ["O", 0.0534, 0.2745, 0.6954], ["Mg", 0.5042, 0.9871, 0.9527], ["O", 0.8453, 0.1232, 0.7325], ["Hf", 0.7776, 0.4751, 0.8907], ["O", 0.1175, 0.4063, 0.5802], ["O", 0.3798, 0.3665, 0.9803], ["Mg", 0.2517, 0.4432, 0.8879], ["O", 0.7459, 0.1948, 0.4939], ["O", 0.9008, 0.3738, 0.8576], ["O", 0.2167, 0.515, 0.9455], ["O", 0.0773, 0.1062, 0.6027], ["O", 0.0259, 0.7103, 0.6774], ["O", 0.8827, 0.8915, 0.8066], ["O", 0.3897, 0.3903, 0.7119], ["O", 0.9379, 0.9902, 0.4971], ["Mg", 0.0393, 0.9622, 0.8287], ["O", 0.9043, 0.6156, 0.8778], ["Hf", 0.5603, 0.4667, 0.5713], ["O", 0.5391, 0.4722, 0.7854], ["Hf", 0.5583, 0.4617, 0.707], ["O", 0.7278, 0.816, 0.5021], ["O", 0.3761, 0.094, 0.5736], ["O", 0.0277, 0.6027, 0.7628], ["O", 0.8245, 0.5568, 0.6968], ["O", 0.4831, 0.0186, 0.8868], ["Hf", 0.7433, 0.7246, 0.694], ["Hf", 0.0136, 0.2762, 0.6174], ["Hf", 0.7599, 0.9874, 0.7664], ["O", 0.2265, 0.2724, 0.6354], ["O", 0.8855, 0.3713, 0.4644], ["O", 0.9315, 0.7174, 0.5627], ["O", 0.6285, 0.6269, 0.9854], ["O", 0.0367, 0.7046, 0.9655], ["O", 0.5693, 0.8669, 0.5803], ["O", 0.2016, 0.8279, 0.7148], ["Hf", 0.0063, 0.1744, 0.754], ["O", 0.6878, 0.0011, 0.9588], ["O", 0.7647, 0.0208, 0.565], ["Mg", 0.9494, 0.069, 0.5567], ["O", 0.9847, 0.2616, 0.9465], ["Mg", 0.7722, 0.4093, 0.6447], ["O", 0.9567, 0.4579, 0.6415], ["Mg", 0.7507, 0.0109, 0.4985], ["Mg", 0.0851, 0.659, 0.5355], ["O", 0.5364, 0.1873, 0.951], ["O", 0.1793, 0.4794, 0.6895], ["O", 0.637, 0.0369, 0.7217]]}, "structure_after_r2scan": {"lattice_angstrom": [[10.88, 0.0, 0.0], [0.0, 10.88, 0.0], [0.0, 0.0, 30.121]], "sites_fractional": [["Si", 0.0083, 0.0212, 0.4508], ["Si", 0.2188, 0.2275, 0.4578], ["Si", 0.9799, 0.4785, 0.4512], ["Si", 0.2733, 0.7669, 0.4556], ["Si", 0.4826, 0.9733, 0.4542], ["Si", 0.7771, 0.2656, 0.4489], ["Si", 0.5247, 0.5153, 0.4475], ["Si", 0.7163, 0.7387, 0.4527], ["Si", 0.1251, 0.3723, 0.4076], ["Si", 0.3712, 0.1245, 0.4137], ["Si", 0.1298, 0.8775, 0.4107], ["Si", 0.3706, 0.6214, 0.4082], ["Si", 0.6343, 0.3758, 0.405], ["Si", 0.8773, 0.1255, 0.4022], ["Si", 0.6206, 0.8772, 0.4039], ["Si", 0.8726, 0.6308, 0.4115], ["Si", 0.0032, 0.252, 0.3596], ["Si", 0.2507, 0.0024, 0.3631], ["Si", 0.0021, 0.7523, 0.3643], ["Si", 0.2487, 0.498, 0.3619], ["Si", 0.4987, 0.2482, 0.3641], ["Si", 0.7493, 0.9999, 0.36], ["Si", 0.4954, 0.7461, 0.3609], ["Si", 0.7549, 0.5048, 0.3611], ["Si", 0.125, 0.125, 0.316], ["Si", 0.375, 0.375, 0.316], ["Si", 0.125, 0.625, 0.316], ["Si", 0.375, 0.875, 0.316], ["Si", 0.625, 0.125, 0.316], ["Si", 0.875, 0.375, 0.316], ["Si", 0.625, 0.625, 0.316], ["Si", 0.875, 0.875, 0.316], ["Si", 0.0, 0.0, 0.2709], ["Si", 0.25, 0.25, 0.2709], ["Si", 0.0, 0.5, 0.2709], ["Si", 0.25, 0.75, 0.2709], ["Si", 0.5, 0.0, 0.2709], ["Si", 0.75, 0.25, 0.2709], ["Si", 0.5, 0.5, 0.2709], ["Si", 0.75, 0.75, 0.2709], ["Si", 0.125, 0.375, 0.2257], ["Si", 0.375, 0.125, 0.2257], ["Si", 0.125, 0.875, 0.2257], ["Si", 0.375, 0.625, 0.2257], ["Si", 0.625, 0.375, 0.2257], ["Si", 0.875, 0.125, 0.2257], ["Si", 0.625, 0.875, 0.2257], ["Si", 0.875, 0.625, 0.2257], ["Si", 0.0, 0.25, 0.1806], ["Si", 0.25, 0.0, 0.1806], ["Si", 0.0, 0.75, 0.1806], ["Si", 0.25, 0.5, 0.1806], ["Si", 0.5, 0.25, 0.1806], ["Si", 0.75, 0.0, 0.1806], ["Si", 0.5, 0.75, 0.1806], ["Si", 0.75, 0.5, 0.1806], ["Si", 0.125, 0.125, 0.1354], ["Si", 0.375, 0.375, 0.1354], ["Si", 0.125, 0.625, 0.1354], ["Si", 0.375, 0.875, 0.1354], ["Si", 0.625, 0.125, 0.1354], ["Si", 0.875, 0.375, 0.1354], ["Si", 0.625, 0.625, 0.1354], ["Si", 0.875, 0.875, 0.1354], ["Si", 0.9993, 0.003, 0.09], ["Si", 0.2488, 0.252, 0.0898], ["Si", 0.0016, 0.4988, 0.0879], ["Si", 0.2505, 0.7475, 0.0883], ["Si", 0.4984, 0.0019, 0.0911], ["Si", 0.7485, 0.2526, 0.0879], ["Si", 0.5004, 0.4982, 0.0882], ["Si", 0.7529, 0.7444, 0.093], ["Si", 0.1244, 0.3714, 0.0412], ["Si", 0.3817, 0.1318, 0.0448], ["Si", 0.1268, 0.8793, 0.0444], ["Si", 0.3723, 0.6191, 0.0415], ["Si", 0.6251, 0.3749, 0.0394], ["Si", 0.8736, 0.1271, 0.043], ["Si", 0.6219, 0.8658, 0.0517], ["Si", 0.8713, 0.6254, 0.0441], ["Si", 0.0195, 0.2251, 0.9952], ["Si", 0.2362, 0.0279, 0.0022], ["Si", 0.9708, 0.7809, 0.004], ["Si", 0.2714, 0.4702, 0.9953], ["Si", 0.4845, 0.2652, 0.9922], ["Si", 0.7555, 0.975, 0.0078], ["Si", 0.5207, 0.7333, 0.0023], ["Si", 0.7278, 0.5268, 0.9962], ["O", 0.1168, 0.3306, 0.8591], ["O", 0.7067, 0.424, 0.5765], ["O", 0.7785, 0.722, 0.6273], ["O", 0.6055, 0.6378, 0.4663], ["Hf", 0.2321, 0.465, 0.6211], ["O", 0.5533, 0.071, 0.6401], ["Hf", 0.5374, 0.6663, 0.7919], ["O", 0.5859, 0.6471, 0.7313], ["O", 0.5738, 0.5523, 0.8903], ["O", 0.4804, 0.8059, 0.9572], ["Hf", 0.0306, 0.4639, 0.8139], ["O", 0.9651, 0.3664, 0.7588], ["Mg", 0.0626, 0.3416, 0.5264], ["O", 0.4948, 0.4399, 0.4925], ["O", 0.3443, 0.5456, 0.8596], ["O", 0.7919, 0.1241, 0.8915], ["O", 0.8286, 0.8387, 0.7219], ["O", 0.1959, 0.4361, 0.7886], ["Mg", 0.5352, 0.727, 0.9023], ["Hf", 0.488, 0.7087, 0.6228], ["O", 0.2099, 0.817, 0.8875], ["O", 0.5731, 0.8113, 0.6709], ["O", 0.1086, 0.1255, 0.4669], ["O", 0.2368, 0.2784, 0.5085], ["O", 0.1269, 0.1211, 0.9873], ["Mg", 0.2397, 0.9917, 0.7525], ["O", 0.3086, 0.9989, 0.9552], ["O", 0.7779, 0.4817, 0.9479], ["Hf", 0.2617, 0.9934, 0.8883], ["O", 0.1133, 0.5921, 0.8584], ["Hf", 0.2308, 0.0342, 0.6217], ["O", 0.2005, 0.1879, 0.7588], ["Hf", 0.4722, 0.9625, 0.6875], ["O", 0.441, 0.7774, 0.8427], ["O", 0.6447, 0.3352, 0.8665], ["Hf", 0.4829, 0.4267, 0.8485], ["O", 0.3694, 0.4203, 0.5819], ["O", 0.5119, 0.6267, 0.5623], ["O", 0.9301, 0.2414, 0.5535], ["O", 0.4178, 0.9419, 0.7527], ["O", 0.6284, 0.0745, 0.8171], ["Hf", 0.2422, 0.2609, 0.6971], ["O", 0.8664, 0.8838, 0.9845], ["O", 0.1099, 0.7986, 0.8078], ["O", 0.6326, 0.8383, 0.7938], ["O", 0.542, 0.2347, 0.5618], ["O", 0.5761, 0.5554, 0.6524], ["Mg", 0.53, 0.7664, 0.5196], ["O", 0.3303, 0.6228, 0.6449], ["Hf", 0.5491, 0.0455, 0.5746], ["Hf", 0.1916, 0.7531, 0.6537], ["Hf", 0.2621, 0.6989, 0.831], ["O", 0.4007, 0.8492, 0.4713], ["O", 0.646, 0.3259, 0.692], ["Hf", 0.0367, 0.7315, 0.8963], ["O", 0.1261, 0.6244, 0.6019], ["O", 0.1033, 0.0746, 0.8816], ["Mg", 0.2731, 0.5199, 0.74], ["O", 0.1272, 0.8832, 0.6176], ["Hf", 0.9687, 0.4972, 0.7101], ["O", 0.2153, 0.7246, 0.5013], ["O", 0.6795, 0.8363, 0.8883], ["Hf", 0.9368, 0.6287, 0.6155], ["O", 0.9323, 0.874, 0.8815], ["Hf", 0.9665, 0.2213, 0.8791], ["Hf", 0.4814, 0.9538, 0.8165], ["Mg", 0.8005, 0.9501, 0.9189], ["O", 0.7007, 0.6156, 0.8232], ["O", 0.8054, 0.23, 0.6302], ["Hf", 0.7834, 0.7747, 0.8416], ["O", 0.2974, 0.0727, 0.686], ["Mg", 0.6997, 0.1553, 0.6783], ["O", 0.0538, 0.9904, 0.7546], ["Hf", 0.6159, 0.161, 0.8813], ["Mg", 0.7473, 0.2499, 0.5581], ["Mg", 0.7628, 0.8186, 0.5681], ["Mg", 0.3439, 0.2447, 0.5631], ["Hf", 0.0151, 0.8018, 0.7479], ["O", 0.5505, 0.0074, 0.5009], ["O", 0.347, 0.6576, 0.774], ["O", 0.3547, 0.8617, 0.6427], ["O", 0.9577, 0.1461, 0.816], ["Mg", 0.2437, 0.271, 0.8152], ["O", 0.2962, 0.9999, 0.8227], ["O", 0.3943, 0.2725, 0.8511], ["O", 0.041, 0.5084, 0.4993], ["O", 0.055, 0.2314, 0.6861], ["Mg", 0.4965, 0.9908, 0.9513], ["O", 0.8334, 0.1225, 0.73], ["Hf", 0.753, 0.4961, 0.8829], ["O", 0.0965, 0.39, 0.587], ["O", 0.3777, 0.3672, 0.98], ["Mg", 0.2103, 0.4602, 0.8922], ["O", 0.7319, 0.1939, 0.4925], ["O", 0.8907, 0.3876, 0.8555], ["O", 0.2095, 0.5175, 0.9506], ["O", 0.0696, 0.1051, 0.6013], ["O", 0.0068, 0.6793, 0.6775], ["O", 0.8756, 0.8854, 0.7994], ["O", 0.3802, 0.3925, 0.7099], ["O", 0.9286, 0.9861, 0.4949], ["Mg", 0.0198, 0.9707, 0.8283], ["O", 0.8786, 0.6397, 0.8765], ["Hf", 0.5367, 0.4422, 0.5559], ["O", 0.5195, 0.4719, 0.7854], ["Hf", 0.5513, 0.4614, 0.712], ["O", 0.7181, 0.8112, 0.5009], ["O", 0.3544, 0.0621, 0.5747], ["O", 0.0012, 0.6077, 0.7649], ["O", 0.7923, 0.5465, 0.7055], ["O", 0.4695, 0.02, 0.8843], ["Hf", 0.725, 0.7158, 0.6912], ["Hf", 0.9836, 0.2647, 0.6197], ["Hf", 0.7466, 0.9914, 0.7644], ["O", 0.2601, 0.2594, 0.6314], ["O", 0.8812, 0.3682, 0.4643], ["O", 0.9235, 0.7144, 0.5584], ["O", 0.6249, 0.6341, 0.9846], ["O", 0.0276, 0.7205, 0.9595], ["O", 0.5579, 0.8511, 0.578], ["O", 0.1774, 0.8139, 0.7163], ["Hf", 0.9983, 0.1722, 0.7509], ["O", 0.6768, 0.0054, 0.9631], ["O", 0.75, 0.0182, 0.5636], ["Mg", 0.9417, 0.0605, 0.555], ["O", 0.9764, 0.2589, 0.9451], ["Mg", 0.7351, 0.4069, 0.6409], ["O", 0.9195, 0.4535, 0.6418], ["Mg", 0.7398, 0.0085, 0.4972], ["Mg", 0.0811, 0.66, 0.5327], ["O", 0.5297, 0.1969, 0.9461], ["O", 0.159, 0.4579, 0.6881], ["O", 0.6244, 0.0228, 0.7189]]}, "definitions": "The barrier for holes is the channel's valence edge less the insulator's, and that for electrons is the insulator's conduction edge less the channel's. By our own rule, the glass's valence edge passes over one filled level for every 20 anions, which in oxides usually puts it 0.2 to 0.7 eV under the highest, and with nitrogen can put it further. Its conduction edge passes over up to as many empty levels that are spread over fewer than ten atoms.", "run_times": ["r²SCAN and HSE06 on the channel's crystal in our DFT code (8 atoms): 26 s on 16 vCPUs (Intel Xeon).", "melt, quench and vibrations of the glass with PET-MAD, 6 runs (104 atoms): 1,534 to 2,556 s each on 4 vCPUs (AMD EPYC).", "r²SCAN relaxation of the glass in our DFT code, 6 runs (104 atoms): 89 to 651 s each on 16 vCPUs (AMD EPYC, Intel Xeon).", "levels of the glass in our DFT code, once with HSE06 and twice with dielectric-dependent PBE0, 6 runs (104 atoms): 507 to 1,567 s each on 16 vCPUs (AMD EPYC, Intel Xeon).", "melt and quench of the insulator on the channel with PET-MAD, 10 runs (221 atoms): 489 to 1,217 s each on 16 vCPUs (AMD EPYC, Intel Xeon).", "r²SCAN relaxation of the stack in our DFT code, 10 runs (221 atoms): 156 to 453 s each on 16 vCPUs (AMD EPYC, Intel Xeon)."]}